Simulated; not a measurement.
{"formula": "PO2F", "space_group": "P2_12_12_1", "property": "refractive index and optical absorption", "method": {"name": "r²SCAN+rVV10 by independent particles, moved to HSE06's gap, without excitons, local fields, phonons or spin–orbit coupling", "program": "dft", "known_error": "In our tests on 54 crystals with direct gaps over 1.2 eV, it missed the refractive index measured below the gap by 3% on average, while Abbe numbers were about a quarter too high, and absorption near the edge was often only half the measured."}, "notes": ["Local fields would lower the index and the absorption most for light polarised perpendicular to its chains.", "The onsets share the error of HSE06's gap. In our tests on 19 crystals other than halides to which it gave over 6 eV, HSE06 missed the measured gap, mostly an edge of absorption, by 0.65 eV on average, and was usually too narrow.", "The remaining notes are on the crystal's structure and ground state.", "The gap in r²SCAN+rVV10 is typically 20 to 30% too narrow, by our tests."], "caution": "The crystal's structure or ground state is in some doubt; see the notes after the results.", "values": {"refractive_index_at_long_wavelengths": 1.54, "electronic_permittivity": 2.36, "refractive_index_at_589_nm": 1.55, "refractive_index_at_589_nm_by_polarisation": {"along a": 1.54, "along b": 1.51, "along c": 1.59}, "birefringence_at_long_wavelengths": 0.084, "birefringence_at_589_nm": 0.088, "abbe_number": 88, "onset_of_direct_absorption_at_1_per_μm_eV": 7.89, "onset_above_band_gap_eV": 0.19, "onset_of_direct_absorption_at_10_per_μm_eV": 9.26, "direct_absorption_at_589_nm_per_μm": 0, "efficiency_of_an_ideal_solar_cell_0.5_μm_thick_by_direct_absorption_percent": 0.0}, "structure": {"cell": {"a": 4.597, "b": 4.745, "c": 8.902}, "sites": [["P", "4a", 0.3104, 0.1588, 0.0941], ["O", "4a", 0.134, 0.2812, 0.9558], ["O", "4a", 0.2365, 0.2608, 0.2421], ["F", "4a", 0.2192, 0.158, 0.5698]], "relaxed_in": "r²SCAN+rVV10", "starting_structure": "a calculated one from the Open Quantum Materials Database"}, "ground_state": {"method": "r²SCAN+rVV10", "program": "dft", "energy_above_hull_meV_per_atom": 15, "magnetic_order": "none"}, "notes_on_the_results": {"notes": ["Every transition is moved up by 1.29 eV, which makes the least direct gap 7.79 eV, as in HSE06. The band gap in HSE06 is 7.71 eV, and without phonons nothing is absorbed between the two.", "The transition across r²SCAN+rVV10's least direct gap, at Γ, is weak: its Kane energy 2|p|²/m is 0.71 eV, as a mean over polarisations (0.00 along a, 2.1 along b and 0.00 along c). The first transition at that point whose mean Kane energy is 1 eV or more lies 0.10 eV higher.", "Some polarisation reaches 1 per μm at 7.82 eV, and at 8.48 eV all of them do, a spread of 0.66 eV. By axis, it is first reached at 7.89 eV along a, 7.82 eV along b and 8.48 eV along c.", "Up to 15 eV, the mean ε₂, smoothed, has peaks of 2.8 at 11.1 eV, 3.0 at 12.7 eV and 2.2 at 13.6 eV.", "The remaining notes are on the crystal's structure and ground state.", "The crystal's relaxation moved far from the starting structure."]}, "run_times": {"this_property": ["HSE06 single point with band energies (16 atoms, 32 k-points, bands at 1 k-point): 19 s on 16 vCPUs (AMD EPYC).", "r²SCAN+rVV10 single point with independent-particle optics, 2 runs (16 atoms, 90 k-points): 25 s (1 k-point for the optics, 34 empty bands) and 2.1 min (50 empty bands) on 4 vCPUs (AMD EPYC).", "Together these used 15 vCPU-minutes."]}}